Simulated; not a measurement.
{"formula": "Rb2CuCl5", "space_group": "I4mm", "property": "Bader charges", "method": {"name": "r²SCAN+rVV10, with Bader's analysis of the density", "program": "our DFT code", "known_error": "In our tests on over 100 crystals, our DFT code's and VASP's mean charges of an element differed by 0.01 e in the median, and by about 0.3 e at most, in perchlorates, where our DFT code's match a calculation with all the electrons."}, "notes": ["Sites are numbered by element in the order of the structure's list, and are given only where an element's atoms differ by 0.05 e or more.", "A Bader charge is not an oxidation state: in a salt it's usually smaller, and in an alloy it also counts how the atoms share the space.", "Our own script averages the atoms' charges, and gives any maximum of the density on a bond between two like atoms of a non-metal or metalloid to those atoms."], "caution": "The crystal's structure or ground state is in some doubt; see the notes after the results.", "structure": {"cell": {"a": 6.986, "c": 9.195}, "sites": [["Rb", "4b", 0, 0.5, 0], ["Cu", "2a", 0, 0, 0.2236], ["Cl", "2a", 0, 0, 0.9499], ["Cl", "8c", 0.2226, 0.2226, 0.2537]], "relaxed_in": "r²SCAN+rVV10", "starting_structure": "a calculated one from the Alexandria database"}, "values": {"mean_charges_e": {"Rb": 0.87, "Cu": 0.99, "Cl": -0.55}, "charges_of_unlike_sites_e": {"Cl1": -0.62, "Cl2": -0.53}, "mean_basin_volumes_Å3": {"Rb": 26.8, "Cu": 11.2, "Cl": 29.6}}, "ground_state": {"method": "r²SCAN+rVV10", "program": "our DFT code", "energy_above_hull_meV_per_atom": 33, "magnetic_order": "none"}, "notes_on_the_results": {"notes": ["The basins leave out 5% of the cell, where the density is under 0.001 electrons per bohr³.", "The remaining notes are on the crystal's structure and ground state.", "In r²SCAN+rVV10, a gap as narrow as this crystal's is often half the real one, or less."]}, "run_times": {"this_property": ["Our DFT code, r²SCAN+rVV10 single point with Bader charges (8 atoms, 192 k-points): 43 s on 4 vCPUs (Intel Xeon)."]}}